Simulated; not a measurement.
{"formula": "Ti2CrRh", "space_group": "P4/mmm", "property": "magnetic ground state among collinear orders", "method": {"name": "r²SCAN", "program": "dft", "known_error": "On metals of V to Ni other than oxides and halides in our tests, it told rightly whether a magnet has a net moment or is an antiferromagnet in 82 of 96, made strong magnets' net moments 14% too large on average, and gave moments to 13 of 22 that have no magnetic order. Its competing phases and elements may have used any of our builds. Put on one zero, their energies agreed within 0.13 meV per atom in nine of ten, but about one magnetic run in fifty ended in another state."}, "notes": ["The moments are spins alone, and a site's is that within a sphere whose radius is about 0.4 of its atom's shortest bond.", "Moments that are too large can reverse the polarisation's sign, as they do in iron.", "r²SCAN puts the magnetic metals Cr, Fe and Co too low in energy beside many of their compounds, so one that has been made can seem unstable, most of all where that element is among its competing phases.", "In our tests r²SCAN made most magnetic metals' net moments too large, a few by over half. A weak moment can be several times too large, and even a large one may not be real."], "caution": "Some of these results are doubtful; see the notes after them.", "values": {"magnetic_order": "ferromagnetic", "kind_of_order_is_decided_in_this_method": true, "net_moment_μB_per_formula_unit": 0.88, "magnetisation_T": 0.18, "site_moments_μB": {"Ti": -0.4, "Cr": 1.71, "Rh": 0.09}, "spin_polarisation_at_fermi_level_percent": -60, "list_of_orders": [{"order": "parallel spins", "energy_meV_per_magnetic_atom": 0}, {"order": "spins opposed in none of the Cr–Cr pairs at 3.03 Å and 1/4 at 4.36 Å", "energy_meV_per_magnetic_atom": 37}, {"order": "spins opposed in half of the Cr–Cr pairs at 3.03 Å and none at 4.36 Å", "energy_meV_per_magnetic_atom": 75}, {"order": "spins opposed in none of the Cr–Cr pairs at 3.03 Å and half at 4.36 Å", "energy_meV_per_magnetic_atom": 80}, {"order": "spins opposed in all of the Cr–Cr pairs at 3.03 Å and all at 4.36 Å (1.2 μB on Cr)", "energy_meV_per_magnetic_atom": 156}]}, "structure": {"cell": {"a": 4.362, "c": 3.029}, "sites": [["Ti", "2e", 0, 0.5, 0.5], ["Cr", "1a", 0, 0, 0], ["Rh", "1c", 0.5, 0.5, 0]], "relaxed_in": "r²SCAN", "starting_structure": "a calculated one from the Alexandria database"}, "ground_state": {"method": "r²SCAN", "program": "dft", "energy_above_hull_meV_per_atom": 65}, "notes_on_the_results": {"notes": ["By their coarse meshes of k-points, the list's energies can be several meV off.", "The polarisation is averaged over about 0.1 eV, and is negative since it favours the minority spin.", "Another structure of this formula, one from OQMD in space group P4/mmm too but with its atoms arranged differently, lies 34 meV per atom below the crystal.", "The opposed moments on Ti are too small to count in the order's name, and over 0.5 μB they would make it ferrimagnetic.", "This is the lowest state found from 16 collinear starts. The list's distances and energies, per Cr, are from rougher runs with fewer k-points, on the structure relaxed from parallel spins. With the two compared states relaxed and with the full k-points, the best other state of short period (spins opposed in none of the pairs at 3.03 Å and half at 4.36 Å) lies 77 meV per Cr higher. An order that turns over less often, as with two layers up and two down, or unevenly, as with one spin in four, lies closer to parallel spins, at +35 meV per Cr with the full k-points, but isn't counted as the best other state. The list leaves out further states, from +87 up."]}}